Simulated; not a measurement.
{"formula": "ScCo2RhC", "space_group": "P4/mmm", "property": "band gap", "method": {"name": "HSE06, without phonons or spin–orbit coupling", "program": "dft", "known_error": "In our tests HSE06 closed several narrow gaps, of up to 0.3 eV, and an optical one of 0.75 eV. A zero can also be false where the real crystal has a lower symmetry."}, "notes": ["The remaining notes are on the crystal's structure and ground state.", "r²SCAN puts the magnetic metals Cr, Fe and Co too low in energy beside many of their compounds, so one that has been made can seem unstable, most of all where that element is among its competing phases.", "r²SCAN can give a metal moments that are too large, or that the real one lacks, and can choose the wrong order."], "structure": {"cell": {"a": 3.823, "c": 4.125}, "sites": [["Sc", "1a", 0, 0, 0], ["Co", "2e", 0, 0.5, 0.5], ["Rh", "1c", 0.5, 0.5, 0], ["C", "1d", 0.5, 0.5, 0.5]], "relaxed_in": "r²SCAN", "starting_structure": "a calculated one from the Alexandria database"}, "values": {"band_gap_eV": 0.0}, "ground_state": {"method": "r²SCAN", "program": "dft", "energy_above_hull_meV_per_atom": 150, "band_gap_eV": 0.0, "magnetic_order": "antiferromagnetic"}, "notes_on_the_results": {"notes": ["The valence and conduction bands overlap, by at least 0.65 eV."]}, "run_times": {"this_property": ["HSE06 single point with band energies (5 atoms, 250 k-points, bands at 10 k-points, spin-polarised): 26 s on 16 vCPUs (AMD EPYC).", "HSE06 single point (5 atoms, 250 k-points, spin-polarised): 1.7 min on 16 vCPUs (AMD EPYC).", "Together these used 34 vCPU-minutes."]}}